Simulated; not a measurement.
{"property": "migration barrier, by several methods", "host": "Si2N2O", "host_structure": "orthorhombic", "defect": "interstitial Ar", "charge": 0, "unpaired_electrons": 0, "definition": "The highest point of the lowest path that was found on which the guest can travel without end in at least one direction, counted from the defect's lowest form (a form is a relaxed local minimum), at a fixed charge and spin. As for diffusion in equilibrium, the path needn't pass through that form, though a guest that starts there has to get out of it first. The guest may take a host atom's site while that atom stays beside it (within 3.3 Å for the lowest form, unless the path has a lower one, and about 4.7 Å on the way, or 0.3 Å more in the larger cell). It leaves out the energy to form the defect, and any trapping at others. That path is r²SCAN's, for travel along [0 0 1]. Only this charge was tried. It needn't be the stable one at a given Fermi level.", "in_every_method": "The structures are r²SCAN's, in fixed supercells on the host's r²SCAN lattice, and the other methods' values are at those. A method shares the doubts of those that it builds on. There is no zero-point, thermal or spin–orbit term, and the two functionals have no added dispersion term. The values are for supercells with no spin polarisation, and a state with opposite moments on two parts of the defect can be lower.", "check_against_measurements": "The only measured barriers of interstitials in oxides were of H, Li and He in TiO₂, SnO₂ and In₂O₃. The methods agreed far better with each other than with those. The search can miss a lower form or path, which no later method would mend, and a measured barrier can include trapping or be along a harder direction.", "methods": [{"method": "r²SCAN", "program": "dft", "how": "Plane-wave PAW DFT, on the host's r²SCAN lattice, with the supercell fixed and all atoms free. Forms were relaxed from many starts and joined by climbing-image elastic bands, in r²SCAN at 420 eV, in 80 sites with one mean-value k-point. The search then went on from its low forms and hops in 240 sites with the Γ point. In all it took 61 relaxations and 14 bands in r²SCAN. r²SCAN's barrier is from single points on the deciding structures, at 520 eV with one mean-value k-point. Those runs were made earlier, and aren't among the times below.", "known_error": "It missed 5 measured barriers in oxides by 0.42 eV on average (at worst 1.16 too low).", "barrier_eV": 0.81}, {"method": "HSE06", "program": "dft", "how": "r²SCAN's value, plus the change from r²SCAN to HSE06 in self-consistent single points, in 80 sites at 520 eV with one mean-value k-point.", "known_error": "It missed 5 measured barriers in oxides by 0.44 eV on average (at worst 1.17 too low).", "barrier_eV": 0.78}, {"method": "RPA+ on r²SCAN's orbitals", "program": "dft", "how": "r²SCAN's value, plus the change from r²SCAN to exact exchange with random-phase correlation and a local short-range correction, evaluated once on r²SCAN's orbitals. That is for the whole cell of 80 sites at 500 eV, without the cores' correlation, at the one k-point (½, ½, 0).", "known_error": "It missed 5 measured barriers in oxides by 0.47 eV on average (at worst 1.16 too low). Another k-point moved its change by up to 0.24 eV in a test with a small gap, and by 0.03 or less in four others.", "barrier_eV": 0.8, "each_run_with_its_scf": ["7.6 minutes on 32 vCPUs, with 16 GiB", "7.7 minutes on 32 vCPUs, with 16 GiB"]}, {"method": "RPA+ on HSE06's orbitals", "program": "dft", "how": "HSE06's value, plus the change from HSE06 to exact exchange with random-phase correlation and a local short-range correction, evaluated once on HSE06's orbitals. That is for the whole cell of 80 sites at 500 eV, without the cores' correlation, at the one k-point (½, ½, 0).", "known_error": "It missed 5 measured barriers in oxides by 0.47 eV on average (at worst 1.16 too low). Other k-points moved its change by up to 0.05 eV in five hops in Si and Ge.", "barrier_eV": 0.8, "each_run_with_its_scf": ["8.9 minutes on 32 vCPUs, with 24 GiB", "12.3 minutes on 32 vCPUs, with 24 GiB"]}, {"method": "CCSD(T) embedded in RPA+", "program": "dft", "how": "The value in RPA+ on HSE06's orbitals, plus the change when coupled cluster with singles, doubles and perturbative triples replaces it for 64 electrons on and around 1 Ar, 3 O, 4 N and 4 Si, in the same cell and at the same k-point. It keeps about 8 to 11 virtual natural orbitals for each occupied one, with an MP2 correction for more. The rest of the crystal stays in RPA+.", "known_error": "It missed 5 measured barriers in oxides by 0.46 eV on average (at worst 1.13 too low). A larger region or more virtual orbitals moved it by up to 0.03 eV in five simple closed-shell hops.", "barrier_eV": 0.8, "each_run_with_its_scf_and_rpa": ["34.1 minutes on 32 vCPUs, with 43 GiB", "31.6 minutes on 32 vCPUs, with 43 GiB"]}], "warnings_in_those_runs": {"correlation_precision": "With these settings, the correlated method runs partly below double precision."}, "structures": {"about": "r²SCAN's places in the smaller cell, in Å, of the atoms near the change, at the minimum and then at the saddle, where like atoms are paired by nearness. The saddle needn't lie beside the minimum, so the arrows needn't show a single hop, and an atom's periodic image may be nearer to the guest than the place that is shown. A star marks CCSD(T)'s region.", "unit_cell_ang": [[8.884, 0.0, 0.0], [0.0, 5.501, 0.0], [0.0, 0.0, 4.856]], "supercell_ang": [[8.884, -5.501, 0.0], [8.884, 5.501, 0.0], [0.0, -5.501, 9.712]], "atoms": ["Ar* 0.00 0.00 0.00 → 0.00 -0.35 -1.16", "O* 0.00 -2.50 -0.40 → 0.00 -2.58 -0.17", "O* 0.00 1.08 -2.71 → 0.00 1.41 -2.96", "O* 0.00 1.10 2.35 → 0.00 1.02 2.11", "N* -2.47 -1.27 -0.83 → -2.50 -1.31 -0.81", "N* 2.47 -1.27 -0.83 → 2.50 -1.31 -0.81", "N* 2.08 1.53 -0.88 → 1.99 1.52 -0.88", "N* -2.08 1.53 -0.88 → -1.99 1.52 -0.88", "Si* -1.60 1.37 -2.52 → -1.59 1.43 -2.56", "Si* 1.59 1.37 -2.52 → 1.59 1.43 -2.56", "Si* 2.88 0.24 -0.08 → 2.86 0.24 -0.10", "Si* -2.88 0.24 -0.08 → -2.86 0.24 -0.10", "N 2.49 0.12 1.59 → 2.48 0.10 1.57", "N -2.49 0.12 1.59 → -2.48 0.10 1.57", "Si 1.59 -2.56 -0.10 → 1.61 -2.59 -0.05", "Si -1.59 -2.56 -0.10 → -1.62 -2.59 -0.05", "Si 1.59 1.36 2.39 → 1.57 1.34 2.34", "Si -1.60 1.36 2.39 → -1.57 1.34 2.34", "O 0.00 3.21 -0.33 → 0.00 3.30 -0.34", "N -2.47 0.09 -3.28 → -2.42 0.10 -3.27", "N 2.47 0.09 -3.28 → 2.42 0.10 -3.27", "Si -2.86 -1.41 -2.51 → -2.82 -1.40 -2.50", "Si 2.85 -1.41 -2.51 → 2.82 -1.40 -2.50"]}, "run_times": ["r²SCAN single point, in the DFT code, 2 runs (81 atoms): 6 to 8 s each on 16 vCPUs (AMD EPYC).", "HSE06 single point, in the DFT code, 2 runs (81 atoms): 26 to 27 s each on 16 vCPUs (AMD EPYC).", "RPA+ single point on r²SCAN's orbitals, in the DFT code, 2 runs (81 atoms): 459 to 461 s each on 32 vCPUs (AMD EPYC).", "RPA+ single point on HSE06's orbitals, in the DFT code, 2 runs (81 atoms): 537 to 742 s each on 32 vCPUs (AMD EPYC).", "CCSD(T) within RPA+ single point on HSE06's orbitals, in the DFT code, 2 runs (81 atoms): 1,897 to 2,049 s each on 32 vCPUs (AMD EPYC)."]}